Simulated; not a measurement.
{"formula": "TlAuBr3", "space_group": "Cmc2_1", "property": "orbital make-up of the electronic states", "method": {"name": "r²SCAN+rVV10, with Löwdin's projections of the states", "program": "our DFT code", "known_error": "In our tests on 61 crystals, our DFT code and VASP agreed within 0.05 eV on a centre and 1 point on a share nine times in ten, but another choice of orbitals often changes a share by 10 to 60% of itself, and typically moves a centre by 0.1 eV, or by 0.3 for an early metal's d and 0.7 for a metal's p."}, "notes": ["Our DFT code projects the states on free atoms' orbitals, made orthogonal by Löwdin's method, and our own script averages over energy, so counts and shares are approximate.", "A shell's centre is the mean energy of the middle 80% of its filled states, over all its element's atoms, and its marks are the means around their 10% and 90% points. Its count includes its share of the bonds, so a formally empty shell has one too.", "Energies are from the Fermi level, and states are counted down to −12 eV, or −17 for Tl 6s, Tl 6p and Br 4p. A shell may have gaps between its marks, so its centre is a mean and needn't be a level. Weight in a distant band can pull a mark far out, and the centre too.", "Densities of states are of both spins, and are converged to about 5%, except beside narrow peaks and in dips. Those at the Fermi level are averaged over about 0.1 eV, so beside a steep edge they take in its tail.", "The rest of the states lies in shells that aren't named, such as most elements' outer s, or in no orbital, as between the atoms. Most metals' empty p shells aren't projected on, so their neighbours' counts and shares take in part of that weight.", "These states are calculated without spin–orbit coupling, which would split Au 5d, Br 4p and Tl 6p."], "caution": "The crystal's structure or ground state is in some doubt; see the notes after the results.", "values": {"filled_shells": {"Tl 6s": {"electrons_per_atom": 2.0, "centre_eV": -4.35, "lower_mark_eV": -5.6, "upper_mark_eV": -1.4}, "Tl 6p": {"electrons_per_atom": 0.8, "centre_eV": null, "lower_mark_eV": null, "upper_mark_eV": -1.8}, "Au 5d": {"electrons_per_atom": 9.4, "centre_eV": -3.87, "lower_mark_eV": -5.7, "upper_mark_eV": -1.8}, "Br 4p": {"electrons_per_atom": 5.3, "centre_eV": -2.81, "lower_mark_eV": -5.6, "upper_mark_eV": -1.4}}, "states_at_the_fermi_level_per_eV_per_atom": 0.1, "mean_states_per_eV_per_atom_in_ranges_from_the_fermi_level": {"−1.5 to 0 eV": 0.42, "−0.3 to 0 eV": 0.1, "0 to 0.3 eV": 0.11, "0 to 1.5 eV": 0.13}, "shares_at_the_fermi_level_percent": {"Br 4p": 60, "Au 5d": 31, "Tl 6p": 1, "the rest": 8}, "states_at_the_fermi_level_per_eV_per_atom_of_its_element": {"Tl 6s": 0.002, "Tl 6p": 0.004, "Au 5d": 0.16, "Br 4p": 0.11}}, "structure": {"cell": {"a": 5.257, "b": 16.751, "c": 7.148}, "sites": [["Tl", "4a", 0, 0.1136, 0], ["Au", "4a", 0, 0.376, -0.014], ["Br", "4a", 0, 0.1099, 0.4741], ["Br", "4a", 0, 0.2841, 0.7198], ["Br", "4a", 0, 0.4607, 0.2653]], "relaxed_in": "r²SCAN+rVV10", "starting_structure": "a calculated one from the Alexandria database"}, "ground_state": {"method": "r²SCAN+rVV10", "program": "our DFT code", "energy_above_hull_meV_per_atom": 28, "magnetic_order": "none"}, "notes_on_the_results": {"notes": ["Part of Tl 6p lies far down, among the s bands, which pull its lower mark down to −15.3 eV, and can pull its centre too, which comes out at −4.89 eV, so neither is given as a value.", "Within 1.5 eV of the Fermi level the density of states, per eV and atom and averaged over about 0.1 eV, is highest (1.51) at the lower end of that range. Within 1.5 eV of the Fermi level it is lowest (0.000) at the upper end of that range.", "The remaining notes are on the crystal's structure and ground state.", "The crystal's strongest bonds, judged by their lengths, formed layers before its relaxation, and now form a three-dimensional network.", "The crystal lies 28 meV per atom above another structure of this formula, one built by analogy with a form of KAuI₃, in space group P2_1/c.", "In our runs, under 1% of the halogen-rich crystals that began from a measured structure were metals without moments. So the real crystal may distort, split its valences or take moments, and have a gap, though HSE06 seldom opened one in such a metal's own structure."]}, "run_times": {"this_property": ["Our DFT code, r²SCAN+rVV10 single point with density of states (10 atoms, 245 k-points, 1,521-point k-mesh for the density of states): 98 s on 16 vCPUs (Intel Xeon)."]}}